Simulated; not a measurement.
{"formula": "La4Pd2Cu5", "space_group": "P2/m", "property": "optical response and colour of a metal", "method": {"name": "r²SCAN", "program": "dft", "known_error": "In our tests on 21 metals, its reflectance near 633 nm missed the measured one by 4 percentage points in the median, but by 19 to 28 in copper, TiN and AuAl₂, and in an earlier test by 38 in VN."}, "notes": ["The spectrum is that of independent particles, without local fields or spin–orbit coupling. The free electrons' damping isn't calculated, but taken as 0.1 eV. The transitions between bands are smeared by 0.1 eV, and their lifetimes, which would smooth peaks and dips, are left out.", "A reflectance is a flat surface's at normal incidence, and the colour is that of its mirror reflection in daylight. They and ε are means over polarisations. The film is free-standing and has that mean ε, and the sunlight is AM1.5G. The sphere is far smaller than the wavelength, and a value for a range is a mean over photon energy.", "r²SCAN puts the filled d bands of Cu too high, so any transitions from them begin too low, in a true metal by some tenths of an eV. r²SCAN misplaces the f levels of La, so the transitions from or to them are unreliable.", "The lowest plasmon is taken as the first energy at which ε₁ rises through zero with an ε₂ under 2, or under 5 if that zero is sharp. The strongest peak of energy loss can lie far higher. Over 8 eV ε₁ often grazes zero, so the plasmon can be many eV wide, and another zero could have counted. Its energy hasn't been tested against measurement."], "values": {"unscreened_plasma_energy_of_free_electrons_eV": 3.3, "least_unscreened_plasma_energy_over_polarisations_eV": 3.0, "polarisation_of_plasmon_and_onset": "in the direction in which the crystal conducts best", "lowest_plasmon_eV": 11.05, "interband_onset_eV": null, "reflectance_percent": {"450 nm": 46, "550 nm": 49, "633 nm": 55, "650 nm": 56}, "permittivity_at_633_nm": {"ε1": -4.5, "ε2": 13}, "interband_ε2": {"0.5 eV": 75, "0.75 eV": 47, "1 eV": 35, "1.25 eV": 28, "1.5 eV": 21, "2 eV": 13, "3 eV": 12, "5 eV": 6.2}, "plasmonic_quality_−ε1/ε2_at_633_nm": 0.34, "colour_CIELAB": {"L*": 76, "a*": 2, "b*": 4, "C*": 5}, "sunlight_absorbed_by_an_opaque_piece_percent": 41, "daylight_through_a_10_nm_film_percent": 34, "width_of_hyperbolic_range_eV": 0.0, "absorption_of_a_small_sphere_in_water_um2_per_um3": {"400 to 700 nm": 20, "700 to 1350 nm": 5.9}, "mean_interband_ε2_from_800_to_2500_nm": 38}, "structure": {"cell": {"a": 7.197, "b": 4.002, "c": 8.518, "beta": 86.95}, "sites": [["La", "2m", 0.2424, 0, 0.636], ["La", "2m", 0.2623, 0, 0.1459], ["Pd", "2n", 0.4373, 0.5, 0.355], ["Cu", "1b", 0, 0.5, 0], ["Cu", "2n", 0.0834, 0.5, 0.3761], ["Cu", "2n", 0.3649, 0.5, 0.9026]], "relaxed_in": "r²SCAN", "starting_structure": "a guess, made by putting other elements into a known structure and scaling its cell"}, "ground_state": {"method": "r²SCAN", "program": "dft", "energy_above_hull_meV_per_atom": 111, "magnetic_order": "none"}, "notes_on_the_results": {"notes": ["The free electrons' plasma energy is 3.30 eV (3.5 at 7° from a, 3.3 along b and 3.0 nearly perpendicular to the ab plane). The plasmon is given for light polarised in the direction in which the crystal conducts best. With the transitions between bands, the lowest plasmon lies at 11.05 eV, where that polarisation's ε₁ rises through zero and ε₂, with the free electrons' part, is 0.85.", "For light polarised in the direction in which the crystal conducts best, the ε₂ of the transitions between bands is already over 1 at 0.3 eV, the lowest energy that is looked at, so no onset is given. A clear window, in which it stays under 1 just above the plasmon, is looked for only where the plasmon lies under 5 eV.", "At 633 nm, by axis, ε is −8.3 + 14i at 26° from c, −5.0 + 14i at 29° from a and −0.23 + 12i along b. Depending on the polarisation, the reflectance runs from 46 to 62%, a contrast of 17 points by the unrounded values.", "The absorption of a small sphere of it in water has no strong, clear peak between 0.5 and 5 eV, but rises to 84 μm² per μm³ by 5 eV. The sphere's plasmon needs ε₁ near −3.5 and a small ε₂.", "From 2.00 eV to 3.41 eV, ε₁ is negative for one polarisation and positive for another. But to count as hyperbolic it has to be larger in size than ε₂ in both, and no such range is 0.05 eV wide. Within that stretch it comes nearest at 2.53 eV, where ε is −3.5 + 10i at 39° from a and 3.6 + 11i along b."]}, "run_times": {"this_property": ["r²SCAN single point with independent-particle optics (11 atoms, 240 k-points, 120-point k-mesh for the optics, 218 bands, k·p interpolation between the k-points): 86 s on 16 vCPUs (Intel Xeon)."]}}